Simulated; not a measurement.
{"formula": "SrBi2Ta2O9", "space_group": "Cmc2_1", "property": "infrared spectrum", "method": {"name": "r²SCAN+rVV10, from the harmonic vibrations at Γ and the Born charges, with the response to a field in r²SCAN", "program": "dft", "known_error": "In our tests of r²SCAN on 200 measured infrared and Raman lines of 41 crystals, half of the frequencies were within 1.6% and nine in ten within 7%, soft ones worst, but no intensity was compared with a measurement."}, "notes": ["By symmetry, the optical modes are 20A2, seen in Raman spectra alone; and 21A1 + 19B1 + 21B2, seen in both Raman and infrared spectra.", "Only a few kinds of bond are examined in naming a mode's motion, so it may also stretch others.", "The lines are at their harmonic, transverse frequencies. Stability away from Γ wasn't calculated. Intensities are areas, averaged over directions and for a mole of the formula as it's written. A relative one has the largest as 100, and is null where symmetry forbids the line. Brackets give the direction of the field that is absorbed. Only the main shares of the kinetic energy are given.", "r²SCAN can greatly overstate the polar distortion of a salt of Pb or Bi, and the frequencies and the static permittivity may then be well off.", "The values leave out spin–orbit coupling.", "The remaining notes are on the crystal's structure and ground state.", "A crystal with this formula and space group has been made, but this one began from another, predicted structure, and needn't have the same arrangement of atoms.", "Without spin–orbit coupling, a wide gap in r²SCAN+rVV10 of an oxide of Bi is typically within about 10% of the measured edge of absorption.", "With spin–orbit coupling a gap in r²SCAN+rVV10 is usually too narrow, so it needn't be nearer the real one than the gap without."], "caution": "Some of these results are doubtful; see the notes after them.", "values": {"infrared_active_lines": 61, "strongest_line_cm-1": 605, "its_intensity_km_per_mol": 2908, "total_intensity_km_per_mol": 21927, "highest_polar_longitudinal_frequency_cm-1": 950, "lines": [{"frequency_cm-1": 5, "symmetry": "B2 (∥ b)", "relative_intensity": 0, "raman_active": true, "kinetic_energy": "Bi 52%, Ta 27%"}, {"frequency_cm-1": 16, "symmetry": "B1 (∥ a)", "relative_intensity": 0, "raman_active": true, "kinetic_energy": "Bi 89%"}, {"frequency_cm-1": 22, "symmetry": "A1 (∥ c)", "relative_intensity": 0, "raman_active": true, "kinetic_energy": "Bi 52%, Ta 30%"}, {"frequency_cm-1": 31, "symmetry": "A2", "relative_intensity": null, "raman_active": true, "kinetic_energy": "Bi 91%"}, {"frequency_cm-1": 66, "symmetry": "A2", "relative_intensity": null, "raman_active": true, "kinetic_energy": "Bi 67%, Ta 29%"}, {"frequency_cm-1": 71, "symmetry": "B1 (∥ a)", "relative_intensity": 0, "raman_active": true, "kinetic_energy": "Ta 83%, O 16%"}, {"frequency_cm-1": 71, "symmetry": "A2", "relative_intensity": null, "raman_active": true, "kinetic_energy": "Ta 92%"}, {"frequency_cm-1": 76, "symmetry": "A1 (∥ c)", "relative_intensity": 8, "raman_active": true, "kinetic_energy": "O 47%, Bi 42%"}, {"frequency_cm-1": 77, "symmetry": "A1 (∥ c)", "relative_intensity": 5, "raman_active": true, "kinetic_energy": "O 58%, Bi 32%"}, {"frequency_cm-1": 79, "symmetry": "B2 (∥ b)", "relative_intensity": 2, "raman_active": true, "kinetic_energy": "Bi 74%, O 18%"}, {"frequency_cm-1": 86, "symmetry": "B1 (∥ a)", "relative_intensity": 3, "raman_active": true, "kinetic_energy": "O 66%, Bi 24%"}, {"frequency_cm-1": 91, "symmetry": "B2 (∥ b)", "relative_intensity": 2, "raman_active": true, "kinetic_energy": "O 75%, Bi 19%"}, {"frequency_cm-1": 93, "symmetry": "B1 (∥ a)", "relative_intensity": 2, "raman_active": true, "kinetic_energy": "O 59%, Bi 21%, Ta 17%"}, {"frequency_cm-1": 98, "symmetry": "A1 (∥ c)", "relative_intensity": 0, "raman_active": true, "kinetic_energy": "Bi 72%, O 23%"}, {"frequency_cm-1": 112, "symmetry": "B1 (∥ a)", "relative_intensity": 0, "raman_active": true, "kinetic_energy": "Bi 72%, O 24%"}, {"frequency_cm-1": 114, "symmetry": "A2", "relative_intensity": null, "raman_active": true, "kinetic_energy": "Bi 65%, O 29%"}, {"frequency_cm-1": 118, "symmetry": "A1 (∥ c)", "relative_intensity": 2, "raman_active": true, "kinetic_energy": "O 67%, Ta 31%"}, {"frequency_cm-1": 129, "symmetry": "A2", "relative_intensity": null, "raman_active": true, "kinetic_energy": "Sr 51%, Ta 21%, O 17%"}, {"frequency_cm-1": 134, "symmetry": "B2 (∥ b)", "relative_intensity": 15, "raman_active": true, "kinetic_energy": "Bi 50%, Sr 20%, O 16%"}, {"frequency_cm-1": 135, "symmetry": "A2", "relative_intensity": null, "raman_active": true, "kinetic_energy": "Sr 32%, Ta 25%, O 22%"}, {"frequency_cm-1": 138, "symmetry": "B2 (∥ b)", "relative_intensity": 14, "raman_active": true, "kinetic_energy": "Sr 63%, Ta 23%"}, {"frequency_cm-1": 139, "symmetry": "A1 (∥ c)", "relative_intensity": 28, "raman_active": true, "kinetic_energy": "Sr 47%, Ta 29%, O 24%"}, {"frequency_cm-1": 141, "symmetry": "B2 (∥ b)", "relative_intensity": 4, "raman_active": true, "kinetic_energy": "Sr 41%, Bi 26%, O 20%"}, {"frequency_cm-1": 147, "symmetry": "A2", "relative_intensity": null, "raman_active": true, "kinetic_energy": "O 67%"}, {"frequency_cm-1": 151, "symmetry": "A1 (∥ c)", "relative_intensity": 0, "raman_active": true, "kinetic_energy": "Sr 76%, Ta 18%"}, {"frequency_cm-1": 157, "symmetry": "B1 (∥ a)", "relative_intensity": 0, "raman_active": true, "kinetic_energy": "Sr 62%, O 26%"}, {"frequency_cm-1": 161, "symmetry": "A1 (∥ c)", "relative_intensity": 30, "raman_active": true, "kinetic_energy": "O 84%"}, {"frequency_cm-1": 170, "symmetry": "B2 (∥ b)", "relative_intensity": 18, "raman_active": true, "kinetic_energy": "O 42%, Sr 30%, Ta 27%"}, {"frequency_cm-1": 178, "symmetry": "B1 (∥ a)", "relative_intensity": 7, "raman_active": true, "kinetic_energy": "O 91%"}, {"frequency_cm-1": 183, "symmetry": "A1 (∥ c)", "relative_intensity": 3, "raman_active": true, "kinetic_energy": "O 49%, Ta 33%"}, {"frequency_cm-1": 188, "symmetry": "B1 (∥ a)", "relative_intensity": 6, "raman_active": true, "kinetic_energy": "O 60%, Ta 21%"}, {"frequency_cm-1": 190, "symmetry": "B2 (∥ b)", "relative_intensity": 8, "raman_active": true, "kinetic_energy": "O 70%, Ta 20%"}, {"frequency_cm-1": 211, "symmetry": "B2 (∥ b)", "relative_intensity": 47, "raman_active": true, "kinetic_energy": "O 64%, Ta 28%"}, {"frequency_cm-1": 217, "symmetry": "A2", "relative_intensity": null, "raman_active": true, "kinetic_energy": "O 85%"}, {"frequency_cm-1": 220, "symmetry": "A1 (∥ c)", "relative_intensity": 38, "raman_active": true, "kinetic_energy": "O 86%"}, {"frequency_cm-1": 223, "symmetry": "B1 (∥ a)", "relative_intensity": 2, "raman_active": true, "kinetic_energy": "O 93%"}, {"frequency_cm-1": 228, "symmetry": "A2", "relative_intensity": null, "raman_active": true, "kinetic_energy": "O 84%"}, {"frequency_cm-1": 235, "symmetry": "A1 (∥ c)", "relative_intensity": 0, "raman_active": true, "kinetic_energy": "O 75%"}, {"frequency_cm-1": 240, "symmetry": "B2 (∥ b)", "relative_intensity": 0, "raman_active": true, "kinetic_energy": "O 73%, Ta 21%"}, {"frequency_cm-1": 249, "symmetry": "B1 (∥ a)", "relative_intensity": 16, "raman_active": true, "kinetic_energy": "Ta 54%, O 36%"}, {"frequency_cm-1": 255, "symmetry": "A2", "relative_intensity": null, "raman_active": true, "kinetic_energy": "O 79%, Ta 20%"}, {"frequency_cm-1": 260, "symmetry": "A1 (∥ c)", "relative_intensity": 1, "raman_active": true, "kinetic_energy": "Ta 44%, O 34%"}, {"frequency_cm-1": 267, "symmetry": "A2", "relative_intensity": null, "raman_active": true, "kinetic_energy": "O 60%, Ta 28%"}, {"frequency_cm-1": 278, "symmetry": "B2 (∥ b)", "relative_intensity": 6, "raman_active": true, "kinetic_energy": "O 52%, Ta 35%"}, {"frequency_cm-1": 292, "symmetry": "B1 (∥ a)", "relative_intensity": 41, "raman_active": true, "kinetic_energy": "O 72%"}, {"frequency_cm-1": 299, "symmetry": "A2", "relative_intensity": null, "raman_active": true, "kinetic_energy": "O 53%, Ta 45%"}, {"frequency_cm-1": 300, "symmetry": "A1 (∥ c)", "relative_intensity": 7, "raman_active": true, "kinetic_energy": "O 98%"}, {"frequency_cm-1": 309, "symmetry": "B2 (∥ b)", "relative_intensity": 0, "raman_active": true, "kinetic_energy": "O 79%, Ta 20%"}, {"frequency_cm-1": 317, "symmetry": "B1 (∥ a)", "relative_intensity": 35, "raman_active": true, "kinetic_energy": "O 59%, Ta 34%"}, {"frequency_cm-1": 323, "symmetry": "B2 (∥ b)", "relative_intensity": 0, "raman_active": true, "kinetic_energy": "O 75%, Ta 19%"}, {"frequency_cm-1": 324, "symmetry": "A1 (∥ c)", "relative_intensity": 0, "raman_active": true, "kinetic_energy": "O 70%, Ta 21%"}, {"frequency_cm-1": 350, "symmetry": "B2 (∥ b)", "relative_intensity": 13, "raman_active": true, "kinetic_energy": "O 98%"}, {"frequency_cm-1": 359, "symmetry": "B1 (∥ a)", "relative_intensity": 2, "raman_active": true, "kinetic_energy": "O 96%"}, {"frequency_cm-1": 363, "symmetry": "A1 (∥ c)", "relative_intensity": 0, "raman_active": true, "kinetic_energy": "O 83%"}, {"frequency_cm-1": 368, "symmetry": "A2", "relative_intensity": null, "raman_active": true, "kinetic_energy": "O 99%"}, {"frequency_cm-1": 379, "symmetry": "B2 (∥ b)", "relative_intensity": 8, "raman_active": true, "kinetic_energy": "O 93%"}, {"frequency_cm-1": 388, "symmetry": "A2", "relative_intensity": null, "raman_active": true, "kinetic_energy": "O 94%"}, {"frequency_cm-1": 434, "symmetry": "A1 (∥ c)", "relative_intensity": 0, "raman_active": true, "kinetic_energy": "O 87%"}, {"frequency_cm-1": 435, "symmetry": "B1 (∥ a)", "relative_intensity": 5, "raman_active": true, "kinetic_energy": "O 86%"}, {"frequency_cm-1": 446, "symmetry": "A2", "relative_intensity": null, "raman_active": true, "kinetic_energy": "O 100%"}, {"frequency_cm-1": 446, "symmetry": "B2 (∥ b)", "relative_intensity": 0, "raman_active": true, "kinetic_energy": "O 96%"}, {"frequency_cm-1": 465, "symmetry": "B2 (∥ b)", "relative_intensity": 0, "raman_active": true, "kinetic_energy": "O 100%"}, {"frequency_cm-1": 476, "symmetry": "A1 (∥ c)", "relative_intensity": 0, "raman_active": true, "kinetic_energy": "O 94%"}, {"frequency_cm-1": 482, "symmetry": "A2", "relative_intensity": null, "raman_active": true, "kinetic_energy": "O 99%", "motion": "stretches Ta–O"}, {"frequency_cm-1": 502, "symmetry": "B1 (∥ a)", "relative_intensity": 0, "raman_active": true, "kinetic_energy": "O 95%"}, {"frequency_cm-1": 504, "symmetry": "A1 (∥ c)", "relative_intensity": 46, "raman_active": true, "kinetic_energy": "O 95%"}, {"frequency_cm-1": 560, "symmetry": "B2 (∥ b)", "relative_intensity": 21, "raman_active": true, "kinetic_energy": "O 96%"}, {"frequency_cm-1": 567, "symmetry": "A2", "relative_intensity": null, "raman_active": true, "kinetic_energy": "O 96%"}, {"frequency_cm-1": 569, "symmetry": "B1 (∥ a)", "relative_intensity": 0, "raman_active": true, "kinetic_energy": "O 100%", "motion": "stretches Ta–O"}, {"frequency_cm-1": 585, "symmetry": "A2", "relative_intensity": null, "raman_active": true, "kinetic_energy": "O 99%", "motion": "stretches Ta–O"}, {"frequency_cm-1": 588, "symmetry": "A1 (∥ c)", "relative_intensity": 81, "raman_active": true, "kinetic_energy": "O 100%", "motion": "stretches Ta–O"}, {"frequency_cm-1": 605, "symmetry": "B2 (∥ b)", "relative_intensity": 76, "raman_active": true, "kinetic_energy": "O 100%", "motion": "stretches Ta–O"}, {"frequency_cm-1": 605, "symmetry": "B1 (∥ a)", "relative_intensity": 100, "raman_active": true, "kinetic_energy": "O 98%", "motion": "stretches Ta–O"}, {"frequency_cm-1": 634, "symmetry": "B1 (∥ a)", "relative_intensity": 0, "raman_active": true, "kinetic_energy": "O 100%", "motion": "stretches Ta–O"}, {"frequency_cm-1": 644, "symmetry": "A1 (∥ c)", "relative_intensity": 0, "raman_active": true, "kinetic_energy": "O 100%", "motion": "stretches Ta–O"}, {"frequency_cm-1": 720, "symmetry": "A2", "relative_intensity": null, "raman_active": true, "kinetic_energy": "O 97%", "motion": "stretches Ta–O"}, {"frequency_cm-1": 723, "symmetry": "B2 (∥ b)", "relative_intensity": 0, "raman_active": true, "kinetic_energy": "O 97%", "motion": "stretches Ta–O"}, {"frequency_cm-1": 834, "symmetry": "B1 (∥ a)", "relative_intensity": 46, "raman_active": true, "kinetic_energy": "O 99%", "motion": "stretches Ta–O"}, {"frequency_cm-1": 910, "symmetry": "A1 (∥ c)", "relative_intensity": 0, "raman_active": true, "kinetic_energy": "O 96%", "motion": "stretches Ta–O"}, {"frequency_cm-1": 950, "symmetry": "B2 (∥ b)", "relative_intensity": 0, "raman_active": true, "kinetic_energy": "O 100%", "motion": "stretches Ta–O"}, {"frequency_cm-1": 952, "symmetry": "A2", "relative_intensity": null, "raman_active": true, "kinetic_energy": "O 100%", "motion": "stretches Ta–O"}]}, "structure": {"cell": {"a": 30, "b": 5.529, "c": 5.512}, "sites": [["Sr", "4a", 0, 0.2452, 0], ["Bi", "8b", 0.1978, 0.2712, 0.564], ["Ta", "8b", 0.0691, 0.2536, 0.5001], ["O", "4a", 0, 0.2089, 0.5018], ["O", "8b", 0.0556, 0.5009, 0.7503], ["O", "8b", 0.0685, -0.0011, 0.2522], ["O", "8b", 0.131, 0.324, 0.5017], ["O", "8b", 0.2154, 0.39, 0.2151]], "relaxed_in": "r²SCAN+rVV10", "starting_structure": "a calculated one from the Materials Project"}, "ground_state": {"method": "r²SCAN+rVV10", "program": "dft", "energy_above_hull_meV_per_atom": 120, "magnetic_order": "none"}, "notes_on_the_results": {"notes": ["The second strongest line, at 588 cm⁻¹, is 81% as strong as the strongest, so a small error could make them change places.", "The Born charges, as means over directions and each element's atoms, are 2.43 for Sr, 3.52 for Bi, 7.91 for Ta and −2.81 for O. A line's dipole needn't follow from the mean Born charges, since their principal values run from 2.60 to 4.69 for Bi and from −6.33 to −0.94 for O.", "The lowest vibration at Γ, at 5 cm⁻¹, is too near zero to tell whether the crystal would distort.", "The remaining notes are on the crystal's structure and ground state.", "The crystal's relaxation moved far from the starting structure.", "The crystal lies 120 meV per atom above another structure of this formula, a measured one (COD 1525918) in space group Cmc2_1 too but with its atoms arranged differently."]}, "run_times": {"this_property": ["r²SCAN+rVV10 finite-difference Γ-point phonons with their ground state (28 atoms, 30 k-points): 6.2 min on 16 vCPUs (AMD EPYC).", "r²SCAN DFPT permittivity and Born charges with their ground state (28 atoms, 30 k-points, further k-points of its own for the field's response): 39 s on 16 vCPUs (AMD EPYC).", "Together these used 1.8 vCPU-hours."]}}